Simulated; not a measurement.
{"formula": "Eu2Cu6P5", "space_group": "I4/mmm", "property": "Bader charges", "method": {"name": "r²SCAN, with Bader's analysis of the density", "program": "our DFT code", "known_error": "In our tests on over 100 crystals, our DFT code's and VASP's mean charges of an element differed by 0.01 e in the median, and by about 0.3 e at most, in perchlorates, where our DFT code's match a calculation with all the electrons."}, "notes": ["Sites are numbered by element in the order of the structure's list, and are given only where an element's atoms differ by 0.05 e or more.", "A Bader charge is not an oxidation state: in a salt it's usually smaller, and in an alloy it also counts how the atoms share the space.", "Our own script averages the atoms' charges, and gives any maximum of the density on a bond between two like atoms of a non-metal or metalloid to those atoms.", "Electrons between the atoms, as in an electride, count as an atom's unless the density has a maximum there.", "The remaining notes are on the crystal's structure and ground state.", "r²SCAN puts Eu's filled 4f levels too high, which narrows the gap of a compound of divalent Eu or closes it, and its volume can be 5% too small. It also binds trivalent Eu too weakly, by about 0.6 eV for each Eu atom beyond its usual error, in our test against measurement.", "r²SCAN can choose the wrong magnetic order in a metal."], "caution": "The crystal's structure or ground state is in some doubt; see the notes after the results.", "structure": {"cell": {"a": 4.02, "c": 24.631}, "sites": [["Eu", "4e", 0, 0, 0.1487], ["Cu", "4d", 0, 0.5, 0.25], ["Cu", "8g", 0, 0.5, 0.0523], ["P", "2a", 0, 0, 0], ["P", "4e", 0, 0, 0.302], ["P", "4e", 0, 0, 0.3953]], "relaxed_in": "r²SCAN", "starting_structure": "a measured one from the Crystallography Open Database"}, "values": {"mean_charges_e": {"Eu": 1.36, "Cu": 0.23, "P": -0.83}, "charges_of_unlike_sites_e": {"Cu1": 0.19, "Cu2": 0.26}, "mean_basin_volumes_Å3": {"Eu": 17.5, "Cu": 12.3, "P": 18.1}}, "ground_state": {"method": "r²SCAN", "program": "our DFT code", "energy_above_hull_meV_per_atom": 0, "magnetic_order": "ferromagnetic", "kind_of_order_is_decided_in_this_method": false}, "notes_on_the_results": {"notes": ["The remaining notes are on the crystal's structure and ground state.", "The magnetic order is undecided, since the lowest states are too close to rank with confidence."]}, "run_times": {"this_property": ["Our DFT code, r²SCAN single point with Bader charges (13 atoms, 576 k-points, spin-polarised): 43 s on 16 vCPUs (AMD EPYC)."]}}